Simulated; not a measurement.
{"material": "amorphous Hf₀.₆B₀.₄O₁.₈ on GaN", "family": "amorphous insulators on GaN and silicon carbide", "design": {"channel": "GaN", "host": "Hf", "guest": "B", "share": 0.4, "nitrogen": 0}, "what": "one periodic stack of amorphous Hf₀.₆B₀.₄O₁.₈ and GaN(0001), with two interfaces", "formula": "Ga120Hf24B16H18N120O81", "method": "Quenched from the melt with the learned potential PET-MAD, and partly relaxed in r²SCAN with the channel's inner planes held. The barriers use this stack's line-up, HSE06 edges for the channel, and dielectric-dependent PBE0 edges for the vibrating glass. The channel is two mirrored halves, whose backs are capped with hydrogen and face each other across a gap.", "check_against_measurements": {"summary": "Barriers for holes were compared with 18 photoemission values from three groups, mostly of simple oxides on GaN. A change of insulator within one group's values was 0.63 eV off, against 1.03 eV for predicting no change, but among the metal oxides alone it was hardly better than predicting no change. Barriers for electrons failed the same check (1.6 eV off, no better than no change), and oxynitrides, the interface's own dipole and the other properties are unchecked.", "properties": {"barrier for holes": {"bar": "missed, with an error in a change of 0.63 eV, where 0.5 was allowed and predicting no change gives 1.03", "least_change_taken_as_resolved": "0.65 eV"}}, "failed": {"barrier for electrons": "an error in a change of 1.63 eV, against a bar of 0.50 and 1.60 for predicting no change"}}, "known_limit": "Against 12 measured cases on GaN and SiC, ten of this method's conduction edges were within about 0.8 eV, as often high as low. MgO's was about 3 eV too low, and that of an oxide of Al and Ti 1.5 eV too high. So a change in the barrier for electrons between insulators was no better than predicting none.", "caveats": ["By our own rule, a cell is partly crystallised if its cations' strongest Bragg peak is over half a perfect crystal's. Glassy ones have 0.15 to 0.4 of it, and some lie between.", "The hybrid's gaps of these glasses can miss those of real films by about 2 eV either way. Silica's is 9.9 eV against a measured 8.9 (Afanas'ev and Stesmans, 2000), and MgO's barriers on GaN are 2.3 eV for holes and 0.1 for electrons, against a measured 1.2 and 2.8 (Supardan and colleagues, 2019)."], "against_photoemission": "This very pair wasn't compared. In the check's HfO₂ on GaN, the barrier for holes is 0.31 eV above the median of 2 series of measurements (whose values span 1.3 eV). This design may miss by another amount.", "quench_ps": 13.8, "partly_crystallised": false, "strongest_bragg_peak_of_the_cations": 0.201, "barriers_ev": {"electrons": 2.82, "holes": 1.037}, "r2scan_gap_at_one_k_point_ev": 2.131, "largest_force_left_ev_angstrom": 0.033, "structure_from_learned_potential": {"lattice_angstrom": [[9.567, 5.524, 0.0], [-9.567, 5.524, 0.0], [0.0, 0.0, 47.206]], "sites_fractional": [["Ga", 0.0011, 0.5045, 0.5909], ["Ga", 0.1611, 0.8325, 0.5918], ["Ga", 0.992, 0.9988, 0.595], ["Ga", 0.1668, 0.3376, 0.595], ["Ga", 0.3302, 0.6728, 0.5942], ["Ga", 0.3262, 0.1613, 0.595], ["Ga", 0.4956, 0.4985, 0.5944], ["Ga", 0.6649, 0.835, 0.5939], ["Ga", 0.4997, 0.0012, 0.5945], ["Ga", 0.6642, 0.3374, 0.5938], ["Ga", 0.829, 0.6635, 0.5963], ["Ga", 0.835, 0.1719, 0.5926], ["N", 0.1668, 0.6705, 0.5787], ["N", 0.3313, 0.9998, 0.5807], ["N", 0.1622, 0.1666, 0.5819], ["N", 0.3325, 0.5048, 0.581], ["N", 0.4985, 0.8353, 0.5806], ["N", 0.4931, 0.3296, 0.5811], ["N", 0.6637, 0.6652, 0.5817], ["N", 0.8313, 0.0031, 0.5799], ["N", 0.6662, 0.1713, 0.5813], ["N", 0.8306, 0.5009, 0.5803], ["N", 0.9911, 0.8316, 0.581], ["N", 0.0014, 0.3365, 0.5795], ["Ga", 0.1675, 0.6673, 0.5383], ["Ga", 0.3336, 0.0004, 0.5393], ["Ga", 0.166, 0.1667, 0.54], ["Ga", 0.3332, 0.5007, 0.5396], ["Ga", 0.4998, 0.8335, 0.5394], ["Ga", 0.4987, 0.3326, 0.5396], ["Ga", 0.6666, 0.6664, 0.54], ["Ga", 0.8335, 0.0003, 0.5391], ["Ga", 0.6666, 0.1674, 0.5395], ["Ga", 0.8326, 0.5005, 0.5391], ["Ga", 0.9978, 0.8328, 0.5395], ["Ga", 0.0006, 0.3334, 0.5388], ["N", 0.0, 0.5, 0.5258], ["N", 0.1667, 0.8333, 0.5258], ["N", 0.0, 0.0, 0.5258], ["N", 0.1667, 0.3333, 0.5258], ["N", 0.3333, 0.6667, 0.5258], ["N", 0.3333, 0.1667, 0.5258], ["N", 0.5, 0.5, 0.5258], ["N", 0.6667, 0.8333, 0.5258], ["N", 0.5, 0.0, 0.5258], ["N", 0.6667, 0.3333, 0.5258], ["N", 0.8333, 0.6667, 0.5258], ["N", 0.8333, 0.1667, 0.5258], ["Ga", 0.0, 0.5, 0.4843], ["Ga", 0.1667, 0.8333, 0.4843], ["Ga", 0.0, 0.0, 0.4843], ["Ga", 0.1667, 0.3333, 0.4843], ["Ga", 0.3333, 0.6667, 0.4843], ["Ga", 0.3333, 0.1667, 0.4843], ["Ga", 0.5, 0.5, 0.4843], ["Ga", 0.6667, 0.8333, 0.4843], ["Ga", 0.5, 0.0, 0.4843], ["Ga", 0.6667, 0.3333, 0.4843], ["Ga", 0.8333, 0.6667, 0.4843], ["Ga", 0.8333, 0.1667, 0.4843], ["N", 0.1667, 0.6667, 0.4708], ["N", 0.3333, 1.0, 0.4708], ["N", 0.1667, 0.1667, 0.4708], ["N", 0.3333, 0.5, 0.4708], ["N", 0.5, 0.8333, 0.4708], ["N", 0.5, 0.3333, 0.4708], ["N", 0.6667, 0.6667, 0.4708], ["N", 0.8333, 1.0, 0.4708], ["N", 0.6667, 0.1667, 0.4708], ["N", 0.8333, 0.5, 0.4708], ["N", 0.0, 0.8333, 0.4708], ["N", 1.0, 0.3333, 0.4708], ["Ga", 0.1667, 0.6667, 0.4293], ["Ga", 0.3333, 1.0, 0.4293], ["Ga", 0.1667, 0.1667, 0.4293], ["Ga", 0.3333, 0.5, 0.4293], ["Ga", 0.5, 0.8333, 0.4293], ["Ga", 0.5, 0.3333, 0.4293], ["Ga", 0.6667, 0.6667, 0.4293], ["Ga", 0.8333, 1.0, 0.4293], ["Ga", 0.6667, 0.1667, 0.4293], ["Ga", 0.8333, 0.5, 0.4293], ["Ga", 0.0, 0.8333, 0.4293], ["Ga", 1.0, 0.3333, 0.4293], ["N", 0.0, 0.5, 0.4158], ["N", 0.1667, 0.8333, 0.4158], ["N", 0.0, 0.0, 0.4158], ["N", 0.1667, 0.3333, 0.4158], ["N", 0.3333, 0.6667, 0.4158], ["N", 0.3333, 0.1667, 0.4158], ["N", 0.5, 0.5, 0.4158], ["N", 0.6667, 0.8333, 0.4158], ["N", 0.5, 0.0, 0.4158], ["N", 0.6667, 0.3333, 0.4158], ["N", 0.8333, 0.6667, 0.4158], ["N", 0.8333, 0.1667, 0.4158], ["Ga", 0.0, 0.5, 0.3743], ["Ga", 0.1667, 0.8333, 0.3743], ["Ga", 0.0, 0.0, 0.3743], ["Ga", 0.1667, 0.3333, 0.3743], ["Ga", 0.3333, 0.6667, 0.3743], ["Ga", 0.3333, 0.1667, 0.3743], ["Ga", 0.5, 0.5, 0.3743], ["Ga", 0.6667, 0.8333, 0.3743], ["Ga", 0.5, 0.0, 0.3743], ["Ga", 0.6667, 0.3333, 0.3743], ["Ga", 0.8333, 0.6667, 0.3743], ["Ga", 0.8333, 0.1667, 0.3743], ["N", 0.1667, 0.6667, 0.3607], ["N", 0.3333, 1.0, 0.3607], ["N", 0.1667, 0.1667, 0.3607], ["N", 0.3333, 0.5, 0.3607], ["N", 0.5, 0.8333, 0.3607], ["N", 0.5, 0.3333, 0.3607], ["N", 0.6667, 0.6667, 0.3607], ["N", 0.8333, 1.0, 0.3607], ["N", 0.6667, 0.1667, 0.3607], ["N", 0.8333, 0.5, 0.3607], ["N", 0.0, 0.8333, 0.3607], ["N", 1.0, 0.3333, 0.3607], ["H", 0.3333, 1.0, 0.3391], ["H", 0.1667, 0.1667, 0.3391], ["H", 0.3333, 0.5, 0.3391], ["H", 0.5, 0.8333, 0.3391], ["H", 0.6667, 0.6667, 0.3391], ["H", 0.6667, 0.1667, 0.3391], ["H", 0.8333, 0.5, 0.3391], ["H", 0.0, 0.8333, 0.3391], ["H", 1.0, 0.3333, 0.3391], ["Ga", 0.0028, 0.4991, 0.0002], ["Ga", 0.1669, 0.8353, 0.9999], ["Ga", 0.0019, 0.9935, 0.9995], ["Ga", 0.1689, 0.3333, 0.9999], ["Ga", 0.3401, 0.6656, 0.0004], ["Ga", 0.3349, 0.1685, 0.0009], ["Ga", 0.5029, 0.4964, 0.0008], ["Ga", 0.6696, 0.8314, 0.0012], ["Ga", 0.4995, 0.9941, 0.0039], ["Ga", 0.673, 0.3302, 0.0014], ["Ga", 0.8342, 0.66, 0.9993], ["Ga", 0.8333, 0.1621, 0.0024], ["N", 0.1716, 0.669, 0.0121], ["N", 0.3331, 0.0006, 0.0139], ["N", 0.1661, 0.1644, 0.013], ["N", 0.3365, 0.497, 0.0142], ["N", 0.5029, 0.8293, 0.0153], ["N", 0.5041, 0.331, 0.0137], ["N", 0.6689, 0.6641, 0.0134], ["N", 0.8375, 0.9967, 0.0137], ["N", 0.6662, 0.1619, 0.0152], ["N", 0.838, 0.4975, 0.0146], ["N", 0.9987, 0.8267, 0.0139], ["N", 0.0017, 0.3311, 0.0137], ["Ga", 0.1674, 0.6673, 0.0544], ["Ga", 0.3326, 0.0, 0.0554], ["Ga", 0.1662, 0.1664, 0.0547], ["Ga", 0.3338, 0.4995, 0.0552], ["Ga", 0.5003, 0.832, 0.0559], ["Ga", 0.5006, 0.3332, 0.0552], ["Ga", 0.6673, 0.6663, 0.0549], ["Ga", 0.8342, 0.9992, 0.0552], ["Ga", 0.6669, 0.1667, 0.056], ["Ga", 0.8344, 0.5003, 0.0553], ["Ga", 0.9995, 0.8321, 0.0549], ["Ga", 0.0007, 0.3335, 0.0551], ["N", 0.0, 0.5, 0.0686], ["N", 0.1667, 0.8333, 0.0686], ["N", 0.0, 0.0, 0.0686], ["N", 0.1667, 0.3333, 0.0686], ["N", 0.3333, 0.6667, 0.0686], ["N", 0.3333, 0.1667, 0.0686], ["N", 0.5, 0.5, 0.0686], ["N", 0.6667, 0.8333, 0.0686], ["N", 0.5, 0.0, 0.0686], ["N", 0.6667, 0.3333, 0.0686], ["N", 0.8333, 0.6667, 0.0686], ["N", 0.8333, 0.1667, 0.0686], ["Ga", 0.0, 0.5, 0.11], ["Ga", 0.1667, 0.8333, 0.11], ["Ga", 0.0, 0.0, 0.11], ["Ga", 0.1667, 0.3333, 0.11], ["Ga", 0.3333, 0.6667, 0.11], ["Ga", 0.3333, 0.1667, 0.11], ["Ga", 0.5, 0.5, 0.11], ["Ga", 0.6667, 0.8333, 0.11], ["Ga", 0.5, 0.0, 0.11], ["Ga", 0.6667, 0.3333, 0.11], ["Ga", 0.8333, 0.6667, 0.11], ["Ga", 0.8333, 0.1667, 0.11], ["N", 0.1667, 0.6667, 0.1236], ["N", 0.3333, 1.0, 0.1236], ["N", 0.1667, 0.1667, 0.1236], ["N", 0.3333, 0.5, 0.1236], ["N", 0.5, 0.8333, 0.1236], ["N", 0.5, 0.3333, 0.1236], ["N", 0.6667, 0.6667, 0.1236], ["N", 0.8333, 1.0, 0.1236], ["N", 0.6667, 0.1667, 0.1236], ["N", 0.8333, 0.5, 0.1236], ["N", 0.0, 0.8333, 0.1236], ["N", 1.0, 0.3333, 0.1236], ["Ga", 0.1667, 0.6667, 0.1651], ["Ga", 0.3333, 1.0, 0.1651], ["Ga", 0.1667, 0.1667, 0.1651], ["Ga", 0.3333, 0.5, 0.1651], ["Ga", 0.5, 0.8333, 0.1651], ["Ga", 0.5, 0.3333, 0.1651], ["Ga", 0.6667, 0.6667, 0.1651], ["Ga", 0.8333, 1.0, 0.1651], ["Ga", 0.6667, 0.1667, 0.1651], ["Ga", 0.8333, 0.5, 0.1651], ["Ga", 0.0, 0.8333, 0.1651], ["Ga", 1.0, 0.3333, 0.1651], ["N", 0.0, 0.5, 0.1786], ["N", 0.1667, 0.8333, 0.1786], ["N", 0.0, 0.0, 0.1786], ["N", 0.1667, 0.3333, 0.1786], ["N", 0.3333, 0.6667, 0.1786], ["N", 0.3333, 0.1667, 0.1786], ["N", 0.5, 0.5, 0.1786], ["N", 0.6667, 0.8333, 0.1786], ["N", 0.5, 0.0, 0.1786], ["N", 0.6667, 0.3333, 0.1786], ["N", 0.8333, 0.6667, 0.1786], ["N", 0.8333, 0.1667, 0.1786], ["Ga", 0.0, 0.5, 0.2201], ["Ga", 0.1667, 0.8333, 0.2201], ["Ga", 0.0, 0.0, 0.2201], ["Ga", 0.1667, 0.3333, 0.2201], ["Ga", 0.3333, 0.6667, 0.2201], ["Ga", 0.3333, 0.1667, 0.2201], ["Ga", 0.5, 0.5, 0.2201], ["Ga", 0.6667, 0.8333, 0.2201], ["Ga", 0.5, 0.0, 0.2201], ["Ga", 0.6667, 0.3333, 0.2201], ["Ga", 0.8333, 0.6667, 0.2201], ["Ga", 0.8333, 0.1667, 0.2201], ["N", 0.1667, 0.6667, 0.2336], ["N", 0.3333, 1.0, 0.2336], ["N", 0.1667, 0.1667, 0.2336], ["N", 0.3333, 0.5, 0.2336], ["N", 0.5, 0.8333, 0.2336], ["N", 0.5, 0.3333, 0.2336], ["N", 0.6667, 0.6667, 0.2336], ["N", 0.8333, 1.0, 0.2336], ["N", 0.6667, 0.1667, 0.2336], ["N", 0.8333, 0.5, 0.2336], ["N", 0.0, 0.8333, 0.2336], ["N", 1.0, 0.3333, 0.2336], ["H", 0.3333, 1.0, 0.2552], ["H", 0.1667, 0.1667, 0.2552], ["H", 0.3333, 0.5, 0.2552], ["H", 0.5, 0.8333, 0.2552], ["H", 0.6667, 0.6667, 0.2552], ["H", 0.6667, 0.1667, 0.2552], ["H", 0.8333, 0.5, 0.2552], ["H", 0.0, 0.8333, 0.2552], ["H", 1.0, 0.3333, 0.2552], ["Hf", 0.1238, 0.9658, 0.6575], ["Hf", 0.606, 0.7864, 0.7198], ["B", 0.8488, 0.1135, 0.8444], ["O", 0.033, 0.3733, 0.9143], ["O", 0.004, 0.9626, 0.9614], ["B", 0.56, 0.0573, 0.6582], ["Hf", 0.0187, 0.0265, 0.8821], ["O", 0.7643, 0.0011, 0.8275], ["B", 0.4738, 0.143, 0.7002], ["O", 0.8301, 0.8637, 0.8812], ["O", 0.3199, 0.6876, 0.6337], ["O", 0.1396, 0.9603, 0.8641], ["O", 0.6402, 0.4553, 0.7264], ["O", 0.965, 0.5138, 0.6792], ["Hf", 0.7522, 0.6617, 0.8739], ["O", 0.6989, 0.3339, 0.9629], ["O", 0.5906, 0.4608, 0.8707], ["O", 0.7932, 0.8927, 0.69], ["O", 0.5075, 0.8806, 0.7312], ["O", 0.8648, 0.1913, 0.6318], ["O", 0.4768, 0.9623, 0.9651], ["Hf", 0.8655, 0.3147, 0.9365], ["O", 0.7854, 0.1282, 0.9097], ["O", 0.92, 0.6494, 0.8791], ["O", 0.5061, 0.0219, 0.6323], ["O", 0.2007, 0.8504, 0.6828], ["O", 0.4715, 0.475, 0.6335], ["O", 0.3482, 0.5038, 0.9168], ["O", 0.5175, 0.7314, 0.8524], ["O", 0.3078, 0.1437, 0.6353], ["O", 0.9545, 0.3876, 0.7216], ["Hf", 0.8033, 0.0105, 0.656], ["Hf", 0.371, 0.5577, 0.6585], ["O", 0.138, 0.8196, 0.6304], ["Hf", 0.1053, 0.8297, 0.7244], ["O", 0.5244, 0.763, 0.7867], ["Hf", 0.2998, 0.3076, 0.933], ["Hf", 0.2366, 0.2452, 0.7124], ["O", 0.1609, 0.1687, 0.9091], ["B", 0.9763, 0.5084, 0.7086], ["O", 0.7366, 0.6764, 0.8306], ["Hf", 0.3755, 0.0348, 0.9405], ["O", 0.7615, 0.3748, 0.9092], ["O", 0.6821, 0.8607, 0.6315], ["O", 0.7748, 0.8722, 0.746], ["B", 0.7703, 0.6634, 0.8021], ["O", 0.2857, 0.8609, 0.7396], ["B", 0.8395, 0.7997, 0.6928], ["O", 0.476, 0.0718, 0.7226], ["O", 0.5618, 0.1083, 0.9225], ["O", 0.3561, 0.6492, 0.9619], ["B", 0.5232, 0.3428, 0.8848], ["O", 0.0138, 0.6248, 0.7237], ["O", 0.1911, 0.5279, 0.6758], ["B", 0.4174, 0.1463, 0.7954], ["B", 0.7216, 0.5015, 0.647], ["B", 0.9882, 0.2908, 0.7119], ["O", 0.5223, 0.1472, 0.6726], ["B", 0.852, 0.8311, 0.7603], ["O", 0.1888, 0.3506, 0.961], ["Hf", 0.6771, 0.1877, 0.883], ["O", 0.017, 0.5205, 0.6296], ["O", 0.2194, 0.6795, 0.9059], ["O", 0.9358, 0.2234, 0.6859], ["O", 0.3519, 0.3892, 0.6814], ["O", 0.3471, 0.2833, 0.7519], ["B", 0.6854, 0.5324, 0.7031], ["Hf", 0.6826, 0.4745, 0.9375], ["Hf", 0.6465, 0.9934, 0.9386], ["O", 0.97, 0.8268, 0.6875], ["O", 0.5126, 0.6167, 0.7466], ["Hf", 0.4531, 0.3051, 0.6587], ["O", 0.8055, 0.6256, 0.6356], ["Hf", 0.4155, 0.7879, 0.8771], ["O", 0.0156, 0.4842, 0.9611], ["O", 0.8074, 0.7933, 0.7898], ["O", 0.4125, 0.0815, 0.8202], ["Hf", 0.115, 0.7793, 0.8899], ["O", 0.1922, 0.0607, 0.7349], ["O", 0.8046, 0.1456, 0.9636], ["O", 0.5203, 0.9917, 0.869], ["O", 0.978, 0.9861, 0.6347], ["O", 0.9599, 0.8183, 0.7516], ["O", 0.5152, 0.4884, 0.9607], ["O", 0.6539, 0.8325, 0.9618], ["O", 0.3408, 0.178, 0.9604], ["Hf", 0.6483, 0.8045, 0.8193], ["O", 0.5288, 0.2671, 0.787], ["Hf", 0.5594, 0.4344, 0.7662], ["O", 0.4838, 0.3345, 0.9135], ["B", 0.0634, 0.9, 0.947], ["O", 0.5284, 0.818, 0.9134], ["O", 0.2597, 0.8067, 0.8575], ["Hf", 0.0138, 0.367, 0.6541], ["O", 0.0832, 0.2718, 0.726], ["O", 0.5034, 0.2177, 0.8734], ["O", 0.6508, 0.3717, 0.6332], ["O", 0.643, 0.0216, 0.6722], ["O", 0.7434, 0.5501, 0.788], ["B", 0.5005, 0.639, 0.775], ["Hf", 0.526, 0.6586, 0.9372], ["O", 0.6667, 0.4727, 0.6756], ["Hf", 0.3507, 0.0228, 0.8578], ["O", 0.7385, 0.6749, 0.7048], ["B", 0.4198, 0.932, 0.7312], ["O", 0.2956, 0.0801, 0.7799], ["O", 0.5001, 0.6897, 0.6849], ["O", 0.3024, 0.9618, 0.9035], ["O", 0.8182, 0.6238, 0.9615], ["O", 0.1411, 0.1106, 0.6824], ["O", 0.1715, 0.3672, 0.6334], ["O", 0.8024, 0.2028, 0.8526], ["O", 0.9722, 0.1297, 0.8549], ["O", 0.1711, 0.8786, 0.9602], ["B", 0.2796, 0.1387, 0.7562], ["O", 0.6663, 0.6307, 0.9149], ["Hf", 0.1537, 0.6817, 0.6577], ["Hf", 0.1868, 0.5275, 0.9341], ["O", 0.4914, 0.5362, 0.7925], ["O", 0.0389, 0.8664, 0.9191], ["O", 0.4199, 0.2297, 0.7]]}, "structure_after_r2scan": {"lattice_angstrom": [[9.567, 5.524, 0.0], [-9.567, 5.524, 0.0], [0.0, 0.0, 47.206]], "sites_fractional": [["Ga", 0.0018, 0.5053, 0.591], ["Ga", 0.1632, 0.8345, 0.5918], ["Ga", 0.9951, 0.0014, 0.5959], ["Ga", 0.1681, 0.3381, 0.595], ["Ga", 0.3316, 0.6736, 0.594], ["Ga", 0.3292, 0.1635, 0.5934], ["Ga", 0.4955, 0.4977, 0.5948], ["Ga", 0.6664, 0.8367, 0.5939], ["Ga", 0.4997, 0.002, 0.5942], ["Ga", 0.6638, 0.3376, 0.5947], ["Ga", 0.8288, 0.663, 0.5965], ["Ga", 0.8364, 0.173, 0.5925], ["N", 0.1677, 0.6717, 0.5789], ["N", 0.3323, 0.9999, 0.5799], ["N", 0.1628, 0.1677, 0.5814], ["N", 0.3337, 0.5057, 0.581], ["N", 0.5, 0.8367, 0.5805], ["N", 0.4959, 0.3322, 0.5806], ["N", 0.664, 0.6659, 0.582], ["N", 0.834, 0.0043, 0.5802], ["N", 0.667, 0.1721, 0.5814], ["N", 0.8307, 0.5007, 0.5805], ["N", 0.9919, 0.8326, 0.5815], ["N", 0.0029, 0.338, 0.5795], ["Ga", 0.1677, 0.6676, 0.5384], ["Ga", 0.3336, 0.0002, 0.539], ["Ga", 0.1655, 0.1667, 0.5399], ["Ga", 0.3334, 0.5008, 0.5398], ["Ga", 0.5, 0.8337, 0.5395], ["Ga", 0.4994, 0.3333, 0.5395], ["Ga", 0.6665, 0.6663, 0.5402], ["Ga", 0.8341, 0.0005, 0.5393], ["Ga", 0.6666, 0.1677, 0.5397], ["Ga", 0.8324, 0.5003, 0.5394], ["Ga", 0.9977, 0.8331, 0.5399], ["Ga", 0.001, 0.3337, 0.5389], ["N", 0.0, 0.5, 0.5258], ["N", 0.1667, 0.8333, 0.5258], ["N", 0.0, 0.0, 0.5258], ["N", 0.1667, 0.3333, 0.5258], ["N", 0.3333, 0.6667, 0.5258], ["N", 0.3333, 0.1667, 0.5258], ["N", 0.5, 0.5, 0.5258], ["N", 0.6667, 0.8333, 0.5258], ["N", 0.5, 0.0, 0.5258], ["N", 0.6667, 0.3333, 0.5258], ["N", 0.8333, 0.6667, 0.5258], ["N", 0.8333, 0.1667, 0.5258], ["Ga", 0.0, 0.5, 0.4843], ["Ga", 0.1667, 0.8333, 0.4843], ["Ga", 0.0, 0.0, 0.4843], ["Ga", 0.1667, 0.3333, 0.4843], ["Ga", 0.3333, 0.6667, 0.4843], ["Ga", 0.3333, 0.1667, 0.4843], ["Ga", 0.5, 0.5, 0.4843], ["Ga", 0.6667, 0.8333, 0.4843], ["Ga", 0.5, 0.0, 0.4843], ["Ga", 0.6667, 0.3333, 0.4843], ["Ga", 0.8333, 0.6667, 0.4843], ["Ga", 0.8333, 0.1667, 0.4843], ["N", 0.1667, 0.6667, 0.4708], ["N", 0.3333, 1.0, 0.4708], ["N", 0.1667, 0.1667, 0.4708], ["N", 0.3333, 0.5, 0.4708], ["N", 0.5, 0.8333, 0.4708], ["N", 0.5, 0.3333, 0.4708], ["N", 0.6667, 0.6667, 0.4708], ["N", 0.8333, 1.0, 0.4708], ["N", 0.6667, 0.1667, 0.4708], ["N", 0.8333, 0.5, 0.4708], ["N", 0.0, 0.8333, 0.4708], ["N", 1.0, 0.3333, 0.4708], ["Ga", 0.1667, 0.6667, 0.4293], ["Ga", 0.3333, 1.0, 0.4293], ["Ga", 0.1667, 0.1667, 0.4293], ["Ga", 0.3333, 0.5, 0.4293], ["Ga", 0.5, 0.8333, 0.4293], ["Ga", 0.5, 0.3333, 0.4293], ["Ga", 0.6667, 0.6667, 0.4293], ["Ga", 0.8333, 1.0, 0.4293], ["Ga", 0.6667, 0.1667, 0.4293], ["Ga", 0.8333, 0.5, 0.4293], ["Ga", 0.0, 0.8333, 0.4293], ["Ga", 1.0, 0.3333, 0.4293], ["N", 0.0, 0.5, 0.4158], ["N", 0.1667, 0.8333, 0.4158], ["N", 0.0, 0.0, 0.4158], ["N", 0.1667, 0.3333, 0.4158], ["N", 0.3333, 0.6667, 0.4158], ["N", 0.3333, 0.1667, 0.4158], ["N", 0.5, 0.5, 0.4158], ["N", 0.6667, 0.8333, 0.4158], ["N", 0.5, 0.0, 0.4158], ["N", 0.6667, 0.3333, 0.4158], ["N", 0.8333, 0.6667, 0.4158], ["N", 0.8333, 0.1667, 0.4158], ["Ga", 0.0, 0.5, 0.3743], ["Ga", 0.1667, 0.8333, 0.3743], ["Ga", 0.0, 0.0, 0.3743], ["Ga", 0.1667, 0.3333, 0.3743], ["Ga", 0.3333, 0.6667, 0.3743], ["Ga", 0.3333, 0.1667, 0.3743], ["Ga", 0.5, 0.5, 0.3743], ["Ga", 0.6667, 0.8333, 0.3743], ["Ga", 0.5, 0.0, 0.3743], ["Ga", 0.6667, 0.3333, 0.3743], ["Ga", 0.8333, 0.6667, 0.3743], ["Ga", 0.8333, 0.1667, 0.3743], ["N", 0.1667, 0.6667, 0.3607], ["N", 0.3333, 1.0, 0.3607], ["N", 0.1667, 0.1667, 0.3607], ["N", 0.3333, 0.5, 0.3607], ["N", 0.5, 0.8333, 0.3607], ["N", 0.5, 0.3333, 0.3607], ["N", 0.6667, 0.6667, 0.3607], ["N", 0.8333, 1.0, 0.3607], ["N", 0.6667, 0.1667, 0.3607], ["N", 0.8333, 0.5, 0.3607], ["N", 0.0, 0.8333, 0.3607], ["N", 1.0, 0.3333, 0.3607], ["H", 0.3333, 1.0, 0.3391], ["H", 0.1667, 0.1667, 0.3391], ["H", 0.3333, 0.5, 0.3391], ["H", 0.5, 0.8333, 0.3391], ["H", 0.6667, 0.6667, 0.3391], ["H", 0.6667, 0.1667, 0.3391], ["H", 0.8333, 0.5, 0.3391], ["H", 0.0, 0.8333, 0.3391], ["H", 1.0, 0.3333, 0.3391], ["Ga", 0.002, 0.4995, 0.9999], ["Ga", 0.1664, 0.8359, 0.9994], ["Ga", 0.0017, 0.9942, 0.9993], ["Ga", 0.1683, 0.3337, 0.9996], ["Ga", 0.3393, 0.666, 0.0001], ["Ga", 0.3347, 0.1693, 0.0006], ["Ga", 0.5024, 0.497, 0.0006], ["Ga", 0.6692, 0.8318, 0.0009], ["Ga", 0.499, 0.9942, 0.0034], ["Ga", 0.6721, 0.3306, 0.0013], ["Ga", 0.8338, 0.6603, 0.999], ["Ga", 0.8328, 0.1626, 0.002], ["N", 0.1709, 0.6696, 0.012], ["N", 0.3328, 0.001, 0.0137], ["N", 0.1662, 0.165, 0.013], ["N", 0.336, 0.4976, 0.014], ["N", 0.5026, 0.8298, 0.0151], ["N", 0.5036, 0.3317, 0.0137], ["N", 0.6689, 0.6647, 0.0133], ["N", 0.8373, 0.9972, 0.0135], ["N", 0.6658, 0.1621, 0.015], ["N", 0.8375, 0.4978, 0.0145], ["N", 0.9987, 0.8273, 0.0137], ["N", 0.0012, 0.3316, 0.0135], ["Ga", 0.1673, 0.6674, 0.0543], ["Ga", 0.3326, 0.0002, 0.0552], ["Ga", 0.1662, 0.1665, 0.0546], ["Ga", 0.3337, 0.4996, 0.055], ["Ga", 0.5003, 0.8322, 0.0557], ["Ga", 0.5005, 0.3333, 0.0551], ["Ga", 0.6673, 0.6664, 0.0547], ["Ga", 0.8341, 0.9993, 0.055], ["Ga", 0.6667, 0.1667, 0.0558], ["Ga", 0.8343, 0.5004, 0.0552], ["Ga", 0.9994, 0.8321, 0.0548], ["Ga", 0.0006, 0.3336, 0.0549], ["N", 0.0, 0.5, 0.0686], ["N", 0.1667, 0.8333, 0.0686], ["N", 0.0, 0.0, 0.0686], ["N", 0.1667, 0.3333, 0.0686], ["N", 0.3333, 0.6667, 0.0686], ["N", 0.3333, 0.1667, 0.0686], ["N", 0.5, 0.5, 0.0686], ["N", 0.6667, 0.8333, 0.0686], ["N", 0.5, 0.0, 0.0686], ["N", 0.6667, 0.3333, 0.0686], ["N", 0.8333, 0.6667, 0.0686], ["N", 0.8333, 0.1667, 0.0686], ["Ga", 0.0, 0.5, 0.11], ["Ga", 0.1667, 0.8333, 0.11], ["Ga", 0.0, 0.0, 0.11], ["Ga", 0.1667, 0.3333, 0.11], ["Ga", 0.3333, 0.6667, 0.11], ["Ga", 0.3333, 0.1667, 0.11], ["Ga", 0.5, 0.5, 0.11], ["Ga", 0.6667, 0.8333, 0.11], ["Ga", 0.5, 0.0, 0.11], ["Ga", 0.6667, 0.3333, 0.11], ["Ga", 0.8333, 0.6667, 0.11], ["Ga", 0.8333, 0.1667, 0.11], ["N", 0.1667, 0.6667, 0.1236], ["N", 0.3333, 1.0, 0.1236], ["N", 0.1667, 0.1667, 0.1236], ["N", 0.3333, 0.5, 0.1236], ["N", 0.5, 0.8333, 0.1236], ["N", 0.5, 0.3333, 0.1236], ["N", 0.6667, 0.6667, 0.1236], ["N", 0.8333, 1.0, 0.1236], ["N", 0.6667, 0.1667, 0.1236], ["N", 0.8333, 0.5, 0.1236], ["N", 0.0, 0.8333, 0.1236], ["N", 1.0, 0.3333, 0.1236], ["Ga", 0.1667, 0.6667, 0.1651], ["Ga", 0.3333, 1.0, 0.1651], ["Ga", 0.1667, 0.1667, 0.1651], ["Ga", 0.3333, 0.5, 0.1651], ["Ga", 0.5, 0.8333, 0.1651], ["Ga", 0.5, 0.3333, 0.1651], ["Ga", 0.6667, 0.6667, 0.1651], ["Ga", 0.8333, 1.0, 0.1651], ["Ga", 0.6667, 0.1667, 0.1651], ["Ga", 0.8333, 0.5, 0.1651], ["Ga", 0.0, 0.8333, 0.1651], ["Ga", 1.0, 0.3333, 0.1651], ["N", 0.0, 0.5, 0.1786], ["N", 0.1667, 0.8333, 0.1786], ["N", 0.0, 0.0, 0.1786], ["N", 0.1667, 0.3333, 0.1786], ["N", 0.3333, 0.6667, 0.1786], ["N", 0.3333, 0.1667, 0.1786], ["N", 0.5, 0.5, 0.1786], ["N", 0.6667, 0.8333, 0.1786], ["N", 0.5, 0.0, 0.1786], ["N", 0.6667, 0.3333, 0.1786], ["N", 0.8333, 0.6667, 0.1786], ["N", 0.8333, 0.1667, 0.1786], ["Ga", 0.0, 0.5, 0.2201], ["Ga", 0.1667, 0.8333, 0.2201], ["Ga", 0.0, 0.0, 0.2201], ["Ga", 0.1667, 0.3333, 0.2201], ["Ga", 0.3333, 0.6667, 0.2201], ["Ga", 0.3333, 0.1667, 0.2201], ["Ga", 0.5, 0.5, 0.2201], ["Ga", 0.6667, 0.8333, 0.2201], ["Ga", 0.5, 0.0, 0.2201], ["Ga", 0.6667, 0.3333, 0.2201], ["Ga", 0.8333, 0.6667, 0.2201], ["Ga", 0.8333, 0.1667, 0.2201], ["N", 0.1667, 0.6667, 0.2336], ["N", 0.3333, 1.0, 0.2336], ["N", 0.1667, 0.1667, 0.2336], ["N", 0.3333, 0.5, 0.2336], ["N", 0.5, 0.8333, 0.2336], ["N", 0.5, 0.3333, 0.2336], ["N", 0.6667, 0.6667, 0.2336], ["N", 0.8333, 1.0, 0.2336], ["N", 0.6667, 0.1667, 0.2336], ["N", 0.8333, 0.5, 0.2336], ["N", 0.0, 0.8333, 0.2336], ["N", 1.0, 0.3333, 0.2336], ["H", 0.3333, 1.0, 0.2552], ["H", 0.1667, 0.1667, 0.2552], ["H", 0.3333, 0.5, 0.2552], ["H", 0.5, 0.8333, 0.2552], ["H", 0.6667, 0.6667, 0.2552], ["H", 0.6667, 0.1667, 0.2552], ["H", 0.8333, 0.5, 0.2552], ["H", 0.0, 0.8333, 0.2552], ["H", 1.0, 0.3333, 0.2552], ["Hf", 0.1381, 0.9747, 0.6569], ["Hf", 0.6088, 0.7881, 0.7197], ["B", 0.8426, 0.1049, 0.844], ["O", 0.0311, 0.3756, 0.9138], ["O", 0.0048, 0.9654, 0.9611], ["B", 0.5469, 0.0573, 0.6581], ["Hf", 0.0174, 0.0264, 0.8821], ["O", 0.7559, 0.991, 0.8276], ["B", 0.4817, 0.1543, 0.7025], ["O", 0.8285, 0.8645, 0.8822], ["O", 0.3231, 0.6891, 0.6333], ["O", 0.1396, 0.9624, 0.8638], ["O", 0.6683, 0.4801, 0.7277], ["O", 0.9706, 0.5163, 0.6793], ["Hf", 0.7526, 0.6639, 0.8744], ["O", 0.6938, 0.3331, 0.9628], ["O", 0.5902, 0.463, 0.8708], ["O", 0.7948, 0.9065, 0.6909], ["O", 0.5124, 0.8847, 0.7299], ["O", 0.8683, 0.196, 0.6315], ["O", 0.4762, 0.9635, 0.9646], ["Hf", 0.8636, 0.315, 0.9361], ["O", 0.7838, 0.1292, 0.9093], ["O", 0.9194, 0.6511, 0.8794], ["O", 0.4958, 0.0203, 0.632], ["O", 0.1973, 0.8478, 0.683], ["O", 0.4674, 0.4702, 0.6338], ["O", 0.3455, 0.5042, 0.9168], ["O", 0.5075, 0.7275, 0.8512], ["O", 0.3107, 0.1442, 0.6321], ["O", 0.9728, 0.3978, 0.7219], ["Hf", 0.7997, 0.0176, 0.6563], ["Hf", 0.378, 0.5637, 0.6588], ["O", 0.1453, 0.8265, 0.6305], ["Hf", 0.1103, 0.8363, 0.725], ["O", 0.5216, 0.7663, 0.7844], ["Hf", 0.2982, 0.3085, 0.9328], ["Hf", 0.2623, 0.2637, 0.7148], ["O", 0.1617, 0.1729, 0.9083], ["B", 0.9832, 0.514, 0.7087], ["O", 0.7404, 0.6812, 0.8312], ["Hf", 0.3768, 0.038, 0.94], ["O", 0.7604, 0.3764, 0.9091], ["O", 0.6853, 0.8678, 0.6315], ["O", 0.7758, 0.8691, 0.7462], ["B", 0.7792, 0.6715, 0.8031], ["O", 0.2905, 0.8635, 0.739], ["B", 0.8513, 0.822, 0.6939], ["O", 0.4833, 0.0788, 0.7242], ["O", 0.562, 0.1089, 0.9221], ["O", 0.3533, 0.6506, 0.9617], ["B", 0.523, 0.3444, 0.885], ["O", 0.0112, 0.6304, 0.7232], ["O", 0.1964, 0.532, 0.6754], ["B", 0.4347, 0.1545, 0.7956], ["B", 0.7167, 0.4987, 0.6475], ["B", 0.9994, 0.2968, 0.7116], ["O", 0.4926, 0.1312, 0.6734], ["B", 0.858, 0.8368, 0.7613], ["O", 0.1857, 0.3498, 0.9608], ["Hf", 0.6757, 0.1873, 0.8823], ["O", 0.0217, 0.5233, 0.6294], ["O", 0.2181, 0.6813, 0.9057], ["O", 0.941, 0.228, 0.6861], ["O", 0.3653, 0.4081, 0.6842], ["O", 0.3599, 0.2926, 0.7543], ["B", 0.7009, 0.5454, 0.7028], ["Hf", 0.6812, 0.4753, 0.9375], ["Hf", 0.6457, 0.9933, 0.9382], ["O", 0.989, 0.8685, 0.6904], ["O", 0.5114, 0.6128, 0.7456], ["Hf", 0.437, 0.2959, 0.6607], ["O", 0.8027, 0.6221, 0.6354], ["Hf", 0.4122, 0.7876, 0.8769], ["O", 0.0135, 0.4851, 0.9608], ["O", 0.8127, 0.7994, 0.7905], ["O", 0.4254, 0.0902, 0.8207], ["Hf", 0.1153, 0.7814, 0.8895], ["O", 0.2083, 0.072, 0.735], ["O", 0.8034, 0.1461, 0.9634], ["O", 0.5182, 0.9917, 0.8692], ["O", 0.9874, 0.9963, 0.6361], ["O", 0.9709, 0.8319, 0.7529], ["O", 0.514, 0.4895, 0.9607], ["O", 0.6524, 0.8324, 0.9616], ["O", 0.3405, 0.18, 0.9603], ["Hf", 0.6389, 0.7962, 0.8181], ["O", 0.546, 0.2761, 0.7873], ["Hf", 0.5796, 0.4455, 0.7667], ["O", 0.4817, 0.3343, 0.9135], ["B", 0.0641, 0.9026, 0.9468], ["O", 0.5281, 0.8179, 0.913], ["O", 0.259, 0.8095, 0.8573], ["Hf", 0.0175, 0.3699, 0.6541], ["O", 0.0949, 0.2726, 0.7244], ["O", 0.503, 0.2203, 0.8732], ["O", 0.6455, 0.3678, 0.634], ["O", 0.6433, 0.0373, 0.6711], ["O", 0.7599, 0.5603, 0.7889], ["B", 0.5059, 0.6438, 0.7738], ["Hf", 0.5239, 0.6593, 0.937], ["O", 0.6692, 0.4763, 0.6762], ["Hf", 0.3511, 0.0253, 0.8576], ["O", 0.7553, 0.6888, 0.7023], ["B", 0.4256, 0.9372, 0.7312], ["O", 0.315, 0.0843, 0.7795], ["O", 0.5104, 0.7012, 0.684], ["O", 0.3031, 0.9631, 0.9034], ["O", 0.8192, 0.6248, 0.9612], ["O", 0.2261, 0.1447, 0.68], ["O", 0.1732, 0.3664, 0.6335], ["O", 0.7978, 0.1961, 0.8519], ["O", 0.9678, 0.1228, 0.8539], ["O", 0.1711, 0.8799, 0.9598], ["B", 0.2946, 0.146, 0.7569], ["O", 0.6639, 0.6308, 0.9152], ["Hf", 0.1565, 0.6832, 0.6578], ["Hf", 0.1844, 0.5285, 0.9339], ["O", 0.5144, 0.554, 0.7928], ["O", 0.0411, 0.8723, 0.9187], ["O", 0.459, 0.263, 0.7044]]}, "definitions": "The barrier for holes is the channel's valence edge less the insulator's, and that for electrons is the insulator's conduction edge less the channel's. By our own rule, the glass's valence edge passes over one filled level for every 20 anions, which in oxides usually puts it 0.2 to 0.7 eV under the highest, and with nitrogen can put it further. Its conduction edge passes over up to as many empty levels that are spread over fewer than ten atoms.", "run_times": ["r²SCAN and HSE06 on the channel's crystal (4 atoms): 11 s on 16 vCPUs (Intel Xeon).", "melt, quench and vibrations of the glass with PET-MAD, 6 runs (112 atoms): 1,293 to 2,456 s each on 4 vCPUs (AMD EPYC, Intel Xeon).", "r²SCAN relaxation of the glass in the DFT code, 6 runs (112 atoms): 254 to 1,064 s each on 16 vCPUs (AMD EPYC, Intel Xeon).", "levels of the glass in the DFT code, once with HSE06 and twice with dielectric-dependent PBE0, 6 runs (112 atoms): 406 to 943 s each on 16 vCPUs (AMD EPYC, Intel Xeon).", "melt and quench of the insulator on the channel with PET-MAD, 10 runs (289 atoms): 591 to 1,967 s each on 16 vCPUs (AMD EPYC, Intel Xeon).", "r²SCAN relaxation of the stack in the DFT code, 10 runs (379 atoms): 438 to 1,733 s each on 16 vCPUs (Intel Xeon)."]}